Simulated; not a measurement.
{"formula": "C10H13N3O6", "space_group": "P1", "property": "effective masses", "method": {"name": "r²SCAN+rVV10 without spin–orbit coupling or phonons, as the bare bands' conductivity masses, averaged over each edge's carriers at 300 K", "program": "The DFT code and BoltzTraP2 26.3.1"}, "notes": ["A carrier's mass is the harmonic mean over directions.", "The distance to the next band is the least at one k-point, among the states within 0.1 eV of the edge.", "A density-of-states mass gives the effective density of states at 300 K, and can lie under the conductivity mass where a band isn't parabolic.", "Values are capped at 50 mₑ. A heavier mass is only rough, and the interpolation's noise can make it far too light.", "Coordinates of k are in the reciprocal axes of the conventional cell.", "The remaining notes are on the crystal's structure and ground state.", "In a crystal of molecules, the gap in r²SCAN+rVV10 was typically 35 to 45% narrower than by G₀W₀ in our tests."], "caution": "Some of these results are doubtful; see the notes after them.", "values": {"electron_mass_mₑ": 9.6, "electron_masses_by_direction_mₑ": {"at 13° from b": 4.1, "at 4° from a": 15, "normal to the ab plane": "over 50"}, "electron_density_of_states_mass_mₑ": 7.4, "effective_density_of_conduction_states_at_300_K_per_cm3": 5.1e+20, "conduction_bottom_at": "zone-boundary point k = (0.5, −0.5, 0)", "distance_to_the_next_conduction_band_eV": 0.04, "hole_mass_mₑ": 8.2, "hole_masses_by_direction_mₑ": {"at 3° from [1−10]": 2.9, "at 28° from the normal to the bc plane": 44, "normal to the ab plane": "over 50"}, "hole_density_of_states_mass_mₑ": 12, "effective_density_of_valence_states_at_300_K_per_cm3": 1e+21, "valence_top_at": "near k = (0.22, 0.33, −0.14)", "distance_to_the_next_valence_band_eV": 0.09}, "structure": {"cell": {"a": 5.363, "b": 9.218, "c": 12.058, "alpha": 108.34, "beta": 99.7, "gamma": 98.58}, "sites": [["C", "1a", 0, 0, 0], ["C", "1a", -0.0067, 0.0083, 0.793], ["C", "1a", 0.1581, 0.1273, 0.6802], ["C", "1a", 0.164, 0.9276, 0.7419], ["C", "1a", 0.1873, 0.8872, 0.9945], ["C", "1a", 0.3465, 0.5188, 0.2911], ["C", "1a", 0.3629, 0.721, 0.2316], ["C", "1a", 0.5254, 0.6343, 0.18], ["C", "1a", 0.5951, 0.0265, 0.4644], ["C", "1a", 0.62, 0.5398, 0.9731], ["C", "1a", 0.6646, 0.5422, 0.6433], ["C", "1a", 0.6875, 0.6649, 0.0984], ["C", "1a", 0.6919, 0.3857, 0.9761], ["C", "1a", 0.694, 0.2115, 0.2794], ["C", "1a", 0.7093, 0.6228, 0.5708], ["C", "1a", 0.8021, 0.0311, 0.3973], ["C", "1a", 0.8094, 0.4334, 0.6816], ["C", "1a", 0.8429, 0.1072, 0.3215], ["C", "1a", 0.8355, 0.9803, 0.8775], ["C", "1a", 0.9159, 0.6272, 0.5036], ["H", "1a", 0.0364, 0.2444, 0.0577], ["H", "1a", 0.0737, 0.492, 0.5794], ["H", "1a", 0.1247, 0.6804, 0.3541], ["H", "1a", 0.1965, 0.2086, 0.6348], ["H", "1a", 0.22, 0.8239, 0.7511], ["H", "1a", 0.2402, 0.1809, 0.1478], ["H", "1a", 0.2988, 0.1868, 0.0185], ["H", "1a", 0.2203, 0.4565, 0.9547], ["H", "1a", 0.2756, 0.6185, 0.9209], ["H", "1a", 0.2979, 0.4378, 0.3355], ["H", "1a", 0.3055, 0.4457, 0.827], ["H", "1a", 0.3196, 0.8278, 0.2228], ["H", "1a", 0.3934, 0.9741, 0.6186], ["H", "1a", 0.4338, 0.1582, 0.387], ["H", "1a", 0.4942, 0.5532, 0.6801], ["H", "1a", 0.6215, 0.4222, 0.2061], ["H", "1a", 0.5763, 0.6952, 0.554], ["H", "1a", 0.6618, 0.7767, 0.0903], ["H", "1a", 0.7336, 0.584, 0.9192], ["H", "1a", 0.7014, 0.0595, 0.8901], ["H", "1a", 0.7224, 0.86, 0.8407], ["H", "1a", 0.8919, 0.6737, 0.1349], ["H", "1a", 0.8658, 0.9791, 0.0552], ["H", "1a", 0.8791, 0.2141, 0.7653], ["H", "1a", 0.9384, 0.9617, 0.4165], ["H", "1a", 1.0134, 0.0954, 0.285], ["O", "1a", 0.033, 0.424, 0.6588], ["O", "1a", 0.0972, 0.5498, 0.5147], ["O", "1a", 0.0991, 0.7496, 0.92], ["O", "1a", 0.4054, 0.9401, 0.064], ["O", "1a", 0.4112, 0.1018, 0.4519], ["O", "1a", 0.4736, 0.2243, 0.3053], ["O", "1a", 0.5124, 0.2685, 0.9481], ["O", "1a", 0.6015, 0.9499, 0.532], ["O", "1a", 0.7043, 0.3565, 0.7362], ["O", "1a", 0.7931, 0.2835, 0.2203], ["O", "1a", 0.9111, 0.7049, 0.4367], ["O", "1a", 0.9308, 0.3928, 0.0097], ["N", "1a", -0.0044, 0.1328, 0.7528], ["N", "1a", 0.1521, 0.1634, 0.0607], ["N", "1a", 0.2553, 0.647, 0.3001], ["N", "1a", 0.2629, 0.0043, 0.673], ["N", "1a", 0.3413, 0.5134, 0.9158], ["N", "1a", 0.5093, 0.5074, 0.2182]], "relaxed_in": "r²SCAN+rVV10", "starting_structure": "a measured one from the Crystallography Open Database"}, "ground_state": {"method": "r²SCAN+rVV10", "program": "dft", "energy_above_hull_meV_per_atom": 173, "magnetic_order": "none"}, "notes_on_the_results": {"notes": ["Electrons, whose edge lies at the zone-boundary point k = (0.5, −0.5, 0): 4.07 mₑ at 13° from b, 15.3 at 4° from a and 680 normal to the ab plane, with a harmonic mean of 9.59. Their density-of-states mass, with all bands and valleys, is 7.43 mₑ. At the edge's own wavevector, the next band lies 0.19 eV higher. Among the states within 0.1 eV of the edge, that vertical distance falls to about 0.04 eV.", "Holes, whose edge lies at a point near k = (0.22, 0.33, −0.14): 2.91 mₑ at 3° from [1−10], 44.5 at 28° from the normal to the bc plane and 2600 normal to the ab plane, with a harmonic mean of 8.19. Their density-of-states mass, with all bands and valleys, is 12.0 mₑ. At the edge's own wavevector, the next band lies 0.13 eV lower. Among the states within 0.1 eV of the edge, that vertical distance falls to about 0.09 eV.", "HSE06 puts the conduction bottom at zone-boundary point k = (−0.5, 0.5, 0.5), so the electrons' masses may differ from these.", "HSE06 puts the valence top at zone-boundary point k = (−0.5, 0.5, 0.5), so the holes' masses may differ from these.", "The remaining notes are on the crystal's structure and ground state.", "Its volume ends 6% smaller than in the measured structure from which it began. The calculation leaves out thermal and zero-point expansion."], "on_the_method": {"known_error": "We have no test on crystals of molecules or on bands as narrow as its electrons' and holes', whose masses depend strongly on the functional, and whose real carriers often hop as small polarons."}}, "run_times": {"this_property": ["r²SCAN+rVV10 single point with band energies, 5 runs (64 atoms, 24 k-points): from 7 s (bands at 1 k-point) to 3.0 min (bands at 320 k-points) on 16 vCPUs, summing to 7.4 min.", "BoltzTraP2, band interpolation and Boltzmann transport (64 atoms, 7 bands, 319 irreducible k-points): 4 s on 4 vCPUs (AMD EPYC).", "Together these used 2.0 vCPU-hours."]}}